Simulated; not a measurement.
{"formula": "CsCaCuCl4", "space_group": "P2_1/m", "property": "effective masses", "method": {"name": "r²SCAN+rVV10 without spin–orbit coupling or phonons, as the bare bands' conductivity masses, averaged over each edge's carriers at 300 K", "program": "The DFT code and BoltzTraP2 26.3.1", "known_error": "We have no test on bands as narrow as its holes', whose masses depend strongly on the functional, and whose real carriers often hop as small polarons, while in our tests the electrons' masses of 12 semiconductors were 8% off HSE06's."}, "notes": ["A carrier's mass is the harmonic mean over directions.", "The distance to the next band is the least at one k-point, among the states within 0.1 eV of the edge.", "Values are capped at 50 mₑ. A heavier mass is only rough, and the interpolation's noise can make it far too light.", "Coordinates of k are in the reciprocal axes of the conventional cell.", "The remaining notes are on the crystal's structure and ground state.", "r²SCAN binds monovalent Cu in halides too weakly against divalent Cu and the metal, by 0.3 to 0.5 eV for each Cu atom in our tests against measurement. So it makes the real CuCl, CuBr and CuI unstable, and halides with less Cu too stable.", "r²SCAN+rVV10 puts Cu's and Ag's filled d levels too high, so such a compound's gap is typically 1 to 2 eV too narrow, and can close."], "structure": {"cell": {"a": 6.274, "b": 6.872, "c": 9.101, "beta": 108.22}, "sites": [["Cs", "2e", 0.1855, 0.25, 0.4437], ["Ca", "2e", 0.6713, 0.25, 0.9489], ["Cu", "2e", 0.1107, 0.25, 0.8242], ["Cl", "2e", 0.1192, 0.25, 0.0756], ["Cl", "2e", 0.7571, 0.25, 0.6596], ["Cl", "4f", 0.3353, 0.5091, 0.7985]], "relaxed_in": "r²SCAN+rVV10", "starting_structure": "a calculated one from the Alexandria database"}, "values": {"electron_mass_mₑ": 0.45, "electron_masses_by_direction_mₑ": {"at 16° from the normal to the ab plane": 0.41, "along b": 0.44, "at 16° from a": 0.51}, "electron_density_of_states_mass_mₑ": 0.44, "effective_density_of_conduction_states_at_300_K_per_cm3": 7.4e+18, "conduction_bottom_at": "Γ", "distance_to_the_next_conduction_band_eV": 0.96, "hole_mass_mₑ": 4.7, "hole_masses_by_direction_mₑ": {"along b": 1.7, "at 3° from a": 19, "at 3° from the normal to the ab plane": "over 50"}, "hole_density_of_states_mass_mₑ": 7.0, "effective_density_of_valence_states_at_300_K_per_cm3": 4.7e+20, "valence_top_at": "zone-boundary point k = (0.5, 0, −0.5)", "distance_to_the_next_valence_band_eV": 0.03}, "ground_state": {"method": "r²SCAN+rVV10", "program": "dft", "energy_above_hull_meV_per_atom": 45, "magnetic_order": "none"}, "notes_on_the_results": {"notes": ["Holes, whose edge lies at the zone-boundary point k = (0.5, 0, −0.5): 1.72 mₑ along b, 19.0 at 3° from a and 140 at 3° from the normal to the ab plane, with a harmonic mean of 4.69. Their density-of-states mass, with all bands and valleys, is 7.02 mₑ. At the edge's own wavevector, the next band lies 0.12 eV lower. Among the states within 0.1 eV of the edge, that vertical distance falls to about 0.03 eV."]}, "run_times": {"this_property": ["r²SCAN+rVV10 single point with band energies, 5 runs (14 atoms, 24 k-points): from 10 s (bands at 48 k-points) to 34 s (bands at 279 k-points) on 16 vCPUs (Intel Xeon), summing to 1.7 min.", "BoltzTraP2, band interpolation and Boltzmann transport (14 atoms, 7 bands, 542 irreducible k-points): 6 s on 4 vCPUs (AMD EPYC).", "Together these used 28 vCPU-minutes."]}}